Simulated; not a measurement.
{"formula": "Ni2TaGa", "space_group": "Fm-3m", "property": "shifts of the vibrations at Γ with pressure", "method": {"name": "harmonic modes at Γ, from force constants by perturbation theory in r²SCAN, in cells with 2% less and more volume, with the shape and atoms relaxed", "program": "The DFT code, with our own scripts for the modes and their slopes", "known_error": "In our only test on a metal, Sb, the slope was nearly twice the measured one, while in 14 insulators without moments, half of 62 measured slopes, all under 10 cm⁻¹ per GPa, were met within 0.4."}, "notes": ["A Grüneisen parameter is −d ln ν/d ln V, and a slope is that times the frequency over the bulk modulus, both at zero pressure and 0 K.", "In our tests, two codes' Grüneisen parameters differed by up to 0.15 for lines above 170 cm⁻¹, and mostly by up to 0.4 for those from 90 to 150, and none under 90 was compared. For a line near 90 cm⁻¹ that pressure softens fast, they were −5.9 and −4.4.", "In our tests on 20 non-magnetic metals in r²SCAN, 1.5 times the k-points along each axis changed the highest line's Grüneisen parameter by 3% or less in 18, and by 10 and 14% in the other two.", "The k-points can move a metal's low modes far: in our tests a denser mesh raised one by half in one metal, and made a large imaginary one real in another.", "The values leave out spin–orbit coupling.", "The remaining notes are on the crystal's structure and ground state.", "A real form can lie above another if it is made at high pressure or temperature. DFT can also misrank two forms, as r²SCAN puts rutile above anatase, and hcp Co above bcc."], "caution": "Some of these results are doubtful; see the notes after them.", "structure": {"cell": {"a": 5.922}, "sites": [["Ni", "8c", 0.25, 0.25, 0.25], ["Ta", "4a", 0, 0, 0], ["Ga", "4b", 0.5, 0.5, 0.5]], "relaxed_in": "r²SCAN", "starting_structure": "a measured one from the Crystallography Open Database"}, "values": {"highest_mode_slope_cm-1_per_GPa": 2.1, "highest_mode_gruneisen_parameter": 2.29, "least_gruneisen_parameter_of_modes_from_50_cm-1": 2.22, "modes": [{"frequency_cm-1": 143, "symmetry": "T2g", "allowed_in": "Raman", "gruneisen_parameter": 3.2, "slope_cm-1_per_GPa": 2.1, "kinetic_energy_and_motion": "Ni 100%"}, {"frequency_cm-1": 177, "symmetry": "T1u", "allowed_in": "infrared", "gruneisen_parameter": 2.22, "slope_cm-1_per_GPa": 1.9, "kinetic_energy_and_motion": "Ta 51%, Ni 32%, Ga 18%"}, {"frequency_cm-1": 199, "symmetry": "T1u", "allowed_in": "infrared", "gruneisen_parameter": 2.29, "slope_cm-1_per_GPa": 2.1, "kinetic_energy_and_motion": "Ga 63%, Ni 37%"}], "bulk_modulus_GPa": 214}, "ground_state": {"method": "r²SCAN", "program": "dft", "energy_above_hull_meV_per_atom": 37, "magnetic_order": "none"}, "notes_on_the_results": {"notes": ["If it's really a metal, free electrons largely hide the infrared lines.", "A separate calculation of its harmonic spectrum, by frozen waves, found no imaginary mode at its own wavevectors.", "The remaining notes are on the crystal's structure and ground state.", "The crystal lies 37 meV per atom above another structure of this formula, one from Alexandria in space group P6_3/mmc."]}, "run_times": {"this_property": ["r²SCAN relaxation in a fixed cell, 3 runs (4 atoms, 16×16×16 k-mesh, 1 step): 12 s each on 4 vCPUs (Intel Xeon), summing to 36 s.", "r²SCAN DFPT Γ-point phonons with their ground state, 3 runs (4 atoms, 16×16×16 k-mesh): 2.6 to 3.8 min each on 16 vCPUs (Intel Xeon), summing to 9.7 min.", "Together these used 2.6 vCPU-hours."]}}